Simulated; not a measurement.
{"material": "amorphous Lu₀.₆Ta₀.₄O₁.₁₆N₀.₅ on GaN", "family": "amorphous insulators on GaN and silicon carbide", "design": {"channel": "GaN", "host": "Lu", "guest": "Ta", "share": 0.4, "nitrogen": 0.3}, "what": "one cell of amorphous Lu₀.₆Ta₀.₄O₁.₁₆N₀.₅", "formula": "Lu24Ta16N20O46", "method": "Quenched from the melt with the learned potential PET-MAD, which also gave the vibrations, and relaxed with its cell in r²SCAN (our DFT code). The gap with vibrations is from one snapshot, so its difference from the gap at rest is noisy. A gap is at Γ. It passes over one filled level for every 20 anions, and up to as many empty ones that are spread over fewer than ten atoms. The optical permittivity is from r²SCAN in VASP.", "check_against_measurements": {"summary": "Barriers for holes were compared with 18 photoemission values from three groups, mostly of simple oxides on GaN. A change of insulator within one group's values was 0.63 eV off, against 1.03 eV for predicting no change, but among the metal oxides alone it was hardly better than predicting no change. Barriers for electrons failed the same check (1.6 eV off, no better than no change), and oxynitrides, the interface's own dipole and the other properties are unchecked.", "properties": {"barrier for holes": {"bar": "missed, with an error in a change of 0.63 eV, where 0.5 was allowed and predicting no change gives 1.03", "least_change_taken_as_resolved": "0.65 eV"}}, "failed": {"barrier for electrons": "an error in a change of 1.63 eV, against a bar of 0.50 and 1.60 for predicting no change"}}, "known_limit": "Against 12 measured cases on GaN and SiC, ten of this method's conduction edges were within about 0.8 eV, as often high as low. MgO's was about 3 eV too low, and that of an oxide of Al and Ti 1.5 eV too high. So a change in the barrier for electrons between insulators was no better than predicting none.", "caveats": ["By our own rule, a cell is partly crystallised if its cations' strongest Bragg peak is over half a perfect crystal's. Glassy ones have 0.15 to 0.4 of it, and some lie between.", "The hybrid's gaps of these glasses can miss those of real films by about 2 eV either way. Silica's is 9.9 eV against a measured 8.9 (Afanas'ev and Stesmans, 2000), and MgO's barriers on GaN are 2.3 eV for holes and 0.1 for electrons, against a measured 1.2 and 2.8 (Supardan and colleagues, 2019)."], "quench_ps": 13.8, "partly_crystallised": false, "density_g_cm3": 9.185, "optical_permittivity_zz": 4.596, "gap_ev": {"r2scan": 3.135, "hse06": 4.028, "dielectric_dependent_pbe0": 4.516, "dielectric_dependent_pbe0_with_vibrations": 4.326}, "cations": {"Lu": {"anions_around": 6.417, "median_bond_angstrom": 2.268}, "Ta": {"anions_around": 5.312, "median_bond_angstrom": 1.978}}, "largest_force_left_ev_angstrom": 0.046, "structure_from_learned_potential": {"lattice_angstrom": [[11.399, 0.0, 0.0], [0.0, 11.399, 0.0], [0.0, 0.0, 11.399]], "sites_fractional": [["O", 0.2094, 0.7787, 0.9817], ["Lu", 0.0226, 0.5305, 0.7021], ["Ta", 0.9899, 0.1567, 0.6248], ["Ta", 0.6017, 0.7253, 0.3347], ["Lu", 0.3228, 0.8282, 0.3856], ["Lu", 0.6867, 0.1792, 0.1006], ["O", 0.5031, 0.385, 0.3394], ["O", 0.2821, 0.4385, 0.3616], ["O", 0.322, 0.0017, 0.9934], ["N", 0.4613, 0.1186, 0.297], ["O", 0.4707, 0.8103, 0.065], ["O", 0.2464, 0.9484, 0.2349], ["Ta", 0.6625, 0.4348, 0.9536], ["Ta", 0.3802, 0.2703, 0.3067], ["N", 0.3973, 0.6782, 0.7639], ["Ta", 0.8842, 0.0106, 0.8984], ["Lu", 0.1621, 0.5348, 0.2639], ["Ta", 0.5333, 0.0303, 0.4142], ["Lu", 0.6127, 0.7034, 0.0185], ["Lu", 0.4377, 0.4867, 0.7843], ["O", 0.0628, 0.0999, 0.1722], ["O", 0.7937, 0.2961, 0.6257], ["O", 0.589, 0.3611, 0.0972], ["N", 0.093, 0.2967, 0.6643], ["N", 0.9785, 0.6576, 0.2918], ["Lu", 0.4786, 0.2378, 0.6283], ["Lu", 0.0532, 0.8444, 0.5866], ["N", 0.0982, 0.0357, 0.6238], ["O", 0.5249, 0.419, 0.6242], ["Ta", 0.88, 0.6306, 0.1129], ["N", 0.7784, 0.9103, 0.8141], ["O", 0.2127, 0.2192, 0.3202], ["Ta", 0.8047, 0.7553, 0.7299], ["O", 0.0623, 0.4152, 0.8606], ["O", 0.3587, 0.2761, 0.4937], ["Lu", 0.1612, 0.5287, 0.9809], ["N", 0.9525, 0.9189, 0.3662], ["Lu", 0.7143, 0.479, 0.6075], ["Ta", 0.0861, 0.7685, 0.8691], ["N", 0.6847, 0.6433, 0.7067], ["O", 0.5753, 0.8201, 0.8526], ["O", 0.3204, 0.1896, 0.7436], ["N", 0.6181, 0.1374, 0.7659], ["Ta", 0.1768, 0.299, 0.8201], ["Lu", 0.1647, 0.3257, 0.4802], ["O", 0.0136, 0.6525, 0.0146], ["N", 0.5074, 0.8666, 0.3283], ["O", 0.3917, 0.9965, 0.5129], ["N", 0.027, 0.9265, 0.9054], ["Lu", 0.3824, 0.8266, 0.9015], ["O", 0.5876, 0.621, 0.4658], ["O", 0.0927, 0.4283, 0.1257], ["O", 0.819, 0.0393, 0.0527], ["N", 0.3649, 0.6939, 0.5186], ["O", 0.0075, 0.2, 0.4559], ["O", 0.5011, 0.3218, 0.8912], ["O", 0.2901, 0.4892, 0.6364], ["Lu", 0.4173, 0.4931, 0.4775], ["O", 0.5947, 0.6264, 0.2066], ["Lu", 0.1541, 0.2552, 0.1267], ["Lu", 0.7745, 0.2181, 0.4407], ["O", 0.1921, 0.8317, 0.7334], ["O", 0.8326, 0.5138, 0.2325], ["O", 0.8716, 0.7992, 0.5856], ["Lu", 0.668, 0.4266, 0.2588], ["N", 0.8988, 0.1452, 0.7947], ["O", 0.7643, 0.4207, 0.4264], ["O", 0.8451, 0.0816, 0.5601], ["O", 0.2143, 0.7137, 0.2855], ["O", 0.888, 0.5516, 0.566], ["O", 0.4341, 0.9795, 0.7833], ["Lu", 0.1501, 0.9661, 0.0664], ["Ta", 0.9085, 0.5278, 0.3977], ["Lu", 0.5319, 0.7292, 0.6321], ["Ta", 0.6119, 0.9595, 0.7589], ["O", 0.7492, 0.2716, 0.9514], ["N", 0.526, 0.5381, 0.9554], ["O", 0.5439, 0.0793, 0.0456], ["O", 0.1571, 0.8811, 0.4405], ["N", 0.2954, 0.4038, 0.9019], ["N", 0.6209, 0.9031, 0.6041], ["O", 0.7111, 0.4123, 0.7907], ["O", 0.739, 0.2537, 0.2596], ["N", 0.9454, 0.693, 0.792], ["Lu", 0.432, 0.14, 0.909], ["Lu", 0.7902, 0.927, 0.4826], ["Lu", 0.2834, 0.0129, 0.6672], ["Ta", 0.4087, 0.4133, 0.0371], ["N", 0.0405, 0.4418, 0.394], ["O", 0.0135, 0.8552, 0.1488], ["O", 0.3123, 0.5284, 0.1056], ["O", 0.1528, 0.1919, 0.9407], ["N", 0.7686, 0.5495, 0.0135], ["O", 0.1067, 0.6614, 0.5859], ["Lu", 0.1022, 0.0623, 0.3519], ["Lu", 0.4286, 0.9704, 0.1503], ["N", 0.3531, 0.2817, 0.1353], ["O", 0.7003, 0.025, 0.3461], ["Lu", 0.8363, 0.9221, 0.2094], ["Ta", 0.0637, 0.8016, 0.2959], ["Ta", 0.269, 0.6566, 0.6525], ["Ta", 0.7533, 0.2381, 0.7798], ["O", 0.7867, 0.7674, 0.1051], ["O", 0.5961, 0.1624, 0.5038], ["O", 0.1621, 0.6164, 0.8087], ["O", 0.7485, 0.7891, 0.3408]]}, "structure_after_r2scan": {"lattice_angstrom": [[11.394, -0.268, 0.326], [-0.268, 11.346, -0.046], [0.326, -0.046, 11.359]], "sites_fractional": [["O", 0.1955, 0.7863, 0.9778], ["Lu", 0.0095, 0.517, 0.7218], ["Ta", 0.9912, 0.1463, 0.6262], ["Ta", 0.6127, 0.7376, 0.3354], ["Lu", 0.3339, 0.8038, 0.3805], ["Lu", 0.6788, 0.1794, 0.1058], ["O", 0.5103, 0.3927, 0.3265], ["O", 0.2872, 0.4486, 0.3647], ["O", 0.3169, 0.0032, 0.9929], ["N", 0.4748, 0.1263, 0.2853], ["O", 0.4591, 0.812, 0.0662], ["O", 0.2281, 0.9503, 0.2283], ["Ta", 0.6558, 0.4333, 0.9545], ["Ta", 0.3877, 0.2724, 0.3011], ["N", 0.3889, 0.6696, 0.7698], ["Ta", 0.8782, 0.0104, 0.8969], ["Lu", 0.1689, 0.5348, 0.271], ["Ta", 0.5465, 0.0423, 0.403], ["Lu", 0.6031, 0.7115, 0.0169], ["Lu", 0.4364, 0.4806, 0.7819], ["O", 0.0368, 0.0833, 0.1855], ["O", 0.7973, 0.3009, 0.6213], ["O", 0.5856, 0.36, 0.1002], ["N", 0.0969, 0.2855, 0.671], ["N", 0.0163, 0.6735, 0.3745], ["Lu", 0.4719, 0.2226, 0.612], ["Lu", 0.0521, 0.8097, 0.5722], ["N", 0.0902, 0.0206, 0.6145], ["O", 0.5247, 0.4102, 0.6218], ["Ta", 0.8666, 0.6535, 0.1], ["N", 0.7701, 0.9133, 0.8114], ["O", 0.2149, 0.2195, 0.3235], ["Ta", 0.7993, 0.7551, 0.7334], ["O", 0.0535, 0.3999, 0.8736], ["O", 0.3597, 0.2816, 0.484], ["Lu", 0.1555, 0.5239, 0.9844], ["N", 0.9716, 0.923, 0.3724], ["Lu", 0.7108, 0.4748, 0.6095], ["Ta", 0.0775, 0.7673, 0.8641], ["N", 0.6789, 0.6406, 0.7088], ["O", 0.5663, 0.8175, 0.8459], ["O", 0.3131, 0.1784, 0.7471], ["N", 0.6099, 0.1383, 0.7579], ["Ta", 0.1682, 0.2869, 0.8309], ["Lu", 0.1642, 0.3319, 0.4824], ["O", 0.0058, 0.6454, 0.0031], ["N", 0.5152, 0.8752, 0.3307], ["O", 0.4127, 0.0355, 0.5244], ["N", 0.017, 0.9239, 0.9066], ["Lu", 0.3764, 0.8232, 0.9025], ["O", 0.5947, 0.6304, 0.4652], ["O", 0.0939, 0.4234, 0.1352], ["O", 0.8136, 0.0481, 0.0508], ["N", 0.3701, 0.6878, 0.5208], ["O", 0.0126, 0.1977, 0.4602], ["O", 0.4959, 0.324, 0.8937], ["O", 0.2964, 0.4784, 0.6384], ["Lu", 0.4274, 0.4888, 0.4764], ["O", 0.5945, 0.6404, 0.207], ["Lu", 0.1395, 0.2494, 0.1443], ["Lu", 0.794, 0.229, 0.4307], ["O", 0.1852, 0.8234, 0.7238], ["O", 0.8484, 0.5702, 0.247], ["O", 0.8654, 0.797, 0.5833], ["Lu", 0.6864, 0.4418, 0.2469], ["N", 0.8944, 0.1465, 0.7945], ["O", 0.7606, 0.4312, 0.4225], ["O", 0.8386, 0.0873, 0.5643], ["O", 0.2298, 0.716, 0.2629], ["O", 0.8923, 0.5389, 0.5802], ["O", 0.4282, 0.9701, 0.777], ["Lu", 0.141, 0.9679, 0.0579], ["Ta", 0.9187, 0.53, 0.4121], ["Lu", 0.5337, 0.7273, 0.6364], ["Ta", 0.6091, 0.9604, 0.7523], ["O", 0.735, 0.2671, 0.946], ["N", 0.5255, 0.5384, 0.953], ["O", 0.5398, 0.0774, 0.0344], ["O", 0.1823, 0.8781, 0.4449], ["N", 0.2873, 0.3953, 0.9025], ["N", 0.6226, 0.9025, 0.5976], ["O", 0.7206, 0.4126, 0.7921], ["O", 0.7566, 0.273, 0.247], ["N", 0.9372, 0.6916, 0.788], ["Lu", 0.4349, 0.137, 0.9004], ["Lu", 0.7991, 0.9305, 0.4812], ["Lu", 0.2754, 0.0041, 0.665], ["Ta", 0.4, 0.4117, 0.0342], ["N", 0.0344, 0.4271, 0.387], ["O", 0.001, 0.822, 0.1549], ["O", 0.3077, 0.5314, 0.0998], ["O", 0.1398, 0.1798, 0.9566], ["N", 0.7606, 0.5463, 0.0271], ["O", 0.1097, 0.6318, 0.5956], ["Lu", 0.1153, 0.0557, 0.3733], ["Lu", 0.418, 0.9753, 0.1468], ["N", 0.3441, 0.2807, 0.1355], ["O", 0.7218, 0.0395, 0.3417], ["Lu", 0.8679, 0.9497, 0.2081], ["Ta", 0.0808, 0.8069, 0.2983], ["Ta", 0.2684, 0.6427, 0.6568], ["Ta", 0.7514, 0.2368, 0.774], ["O", 0.7782, 0.7873, 0.0805], ["O", 0.6103, 0.1789, 0.4884], ["O", 0.1516, 0.6106, 0.8128], ["O", 0.7605, 0.8063, 0.326]]}, "run_times": ["r²SCAN and HSE06 on the channel's crystal in our DFT code (4 atoms): 11 s on 16 vCPUs (Intel Xeon).", "melt, quench and vibrations of the glass with PET-MAD, 6 runs (106 atoms): 2,332 to 2,651 s each on 4 vCPUs (AMD EPYC).", "r²SCAN relaxation of the glass in our DFT code, 6 runs (106 atoms): 667 to 1,831 s each on 16 vCPUs (AMD EPYC, Intel Xeon).", "levels of the glass in our DFT code, once with HSE06 and twice with dielectric-dependent PBE0, 6 runs (106 atoms): 679 to 991 s each on 16 vCPUs (Intel Xeon).", "melt and quench of the insulator on the channel with PET-MAD, 10 runs (282 atoms): 724 to 1,543 s each on 16 vCPUs (AMD EPYC, Intel Xeon).", "r²SCAN relaxation of the stack in our DFT code, 10 runs (372 atoms): 419 to 1,287 s each on 16 vCPUs (Intel Xeon)."]}